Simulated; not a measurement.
{"formula": "FePd2", "space_group": "I4/mmm", "property": "surface energy and work function", "of": {"face": "(1 0 1)", "terminations": ["Pd, with Pd at 0.84 Å beneath it as cut", "Fe, with Pd at 0.91 Å beneath it as cut"]}, "method": {"name": "r²SCAN on a slab", "program": "dft", "known_error": "In our r²SCAN tests on four faces of Fe and Ni, work functions were 0.25 to 1.0 eV too low, and Fe's mean surface energy matched measurement; other magnets' are untested."}, "notes": ["The slab was started in the crystal's magnetic order, and no other was tried at the face.", "The surface stress is rough: in our test on one face of a metal, it went from 0.8 to 1.9 N/m with the mesh and the thickness.", "The moments are sizes, for each element's outermost atoms, however deep those lie. Each is within a sphere whose radius is about 0.4 of its atom's shortest bond, so a change in that bond at the face changes the value by that alone.", "The slab's two sides differ, so its energy and stress are their means, and any pair of numbers is in the order of the terminations.", "The slab is bare and stoichiometric. A learned potential (PET-OMat) chose its cut and starting positions, from which r²SCAN relaxed it, with its middle held. A reconstruction may have been missed, and no other thickness was tried.", "The remaining notes are on the crystal's structure and ground state.", "r²SCAN can give a metal moments that are too large, or that the real one lacks, and can choose the wrong order."], "values": {"mean_surface_energy_J_per_m2": 1.87, "work_function_eV": [4.53, 4.24], "mean_tensile_surface_stress_averaged_over_directions_N_per_m": 1.6, "outer_atoms_move_out_from_slab_middle_A": [{"Pd": -0.06}, {"Fe": -0.25}], "moment_within_spheres_of_topmost_atoms_μB": [{"Pd": 0.32, "Fe": 3.45}, {"Pd": 0.35, "Fe": 3.31}], "their_moment_within_spheres_in_the_crystal_μB": [{"Pd": 0.33, "Fe": 3.35}, {"Pd": 0.33, "Fe": 3.35}]}, "structure": {"cell": {"a": 2.745, "c": 11.269}, "sites": [["Fe", "2a", 0, 0, 0], ["Pd", "4e", 0, 0, 0.3418]], "relaxed_in": "r²SCAN", "starting_structure": "a calculated one from the Alexandria database", "slab": {"atoms": 12, "thickness_A": 10.7, "surface_cell": {"a": 2.74, "b": 5.96, "gamma": 103.3}}}, "ground_state": {"method": "r²SCAN", "program": "dft", "energy_above_hull_meV_per_atom": 0, "magnetic_order": "ferromagnetic"}, "notes_on_the_results": {"notes": ["The cut breaks 25.1 Fe–Pd (2.64 Å), 25.1 Pd–Pd (2.74 to 2.84 Å) and 6.3 Fe–Fe (2.74 Å) bonds per nm², for the two new faces together.", "Another cut of this face gives 1.87 J/m²."]}, "run_times": {"this_property": ["The learned potential PET-OMat, first guess at the structure, which DFT may not use (3 atoms): 9 s on 4 vCPUs (AMD EPYC).", "The learned potential PET-OMat, screening and relaxations of candidate slabs, 3 runs (at most 96 atoms): from 29 s (1 face) to 84 s (13 faces) on 16 vCPUs, summing to 2.5 min.", "r²SCAN relaxation in a fixed cell, 4 runs (spin-polarised, cell with vacuum): from 15 s (9 atoms, 196 k-points, 4 steps) to 1.9 min (24 atoms, 56 k-points, 6 steps) on 16 vCPUs, summing to 4.3 min.", "r²SCAN single point, 4 runs (spin-polarised): from 46 s (9 atoms, 400 k-points, cell with vacuum) to 1.7 min (3 atoms, 4,800 k-points) on 4 vCPUs (AMD EPYC), summing to 5.3 min.", "r²SCAN single point, 4 runs (spin-polarised): from 40 s (6 atoms, 2,500 k-points) to 76 s (12 atoms, 200 k-points, cell with vacuum) on 16 vCPUs (AMD EPYC), summing to 4.1 min.", "Together these used 3.3 vCPU-hours.", "These runs were for 4 cuts of its faces together."]}}